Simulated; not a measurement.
{"formula": "TlBeF3", "space_group": "Pnma", "property": "band gap", "method": {"name": "HSE06, without phonons or spin–orbit coupling, but for the values that name the coupling", "program": "dft", "known_error": "In our tests on ten halides of Tl or Pb, HSE06 without spin–orbit coupling missed the measured gap by 0.3 eV on average, either way."}, "notes": ["HSE06's band edges were sought on its k-mesh, at points where the ground state's bands lie at or near their edges, and where its own levels pointed to a narrower gap. So a place that symmetry doesn't fix is usually taken from those bands, and is only rough.", "The change that spin–orbit coupling makes to the gap is from HSE06 made self-consistent with it.", "In our tests on five halides of Tl or Pb, HSE06's gap with the coupling was 0.4 to 1.0 eV narrower than the measured one.", "Coordinates of k are in the reciprocal axes of the conventional cell."], "structure": {"cell": {"a": 4.628, "b": 5.846, "c": 11.444}, "sites": [["Tl", "4c", 0.2294, 0.25, 0.1098], ["Be", "4c", 0.3208, 0.25, 0.8283], ["F", "4c", 0.1519, 0.25, 0.7083], ["F", "8d", 0.242, 0.5344, 0.3983]], "relaxed_in": "r²SCAN", "starting_structure": "a calculated one from the Alexandria database"}, "values": {"band_gap_eV": 5.75, "gap_type": "indirect", "valence_top_at": "near k = (0.37, 0.48, 0)", "conduction_bottom_at": "zone-boundary point k = (0.5, 0, 0)", "least_direct_gap_eV": 5.82, "least_direct_gap_at": "zone-boundary point k = (0.5, 0, 0)", "band_gap_with_spin_orbit_eV": 5.53, "least_direct_gap_with_spin_orbit_eV": 5.59}, "ground_state": {"method": "r²SCAN", "program": "dft", "energy_above_hull_meV_per_atom": 0, "band_gap_eV": 5.09, "band_gap_with_spin_orbit_eV": 4.84, "magnetic_order": "none"}, "run_times": {"this_property": ["HSE06 single point with band energies, 2 runs (20 atoms): 13 s (18 k-points, bands at 4 k-points) and 19 s (16 k-points, bands at 7 k-points) on 16 vCPUs (Intel Xeon).", "HSE06+SOC single point with band energies (20 atoms, 18 k-points, bands at 4 k-points): 46 s on 32 vCPUs (Intel Xeon).", "Together these used 33 vCPU-minutes."]}}